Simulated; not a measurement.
{"formula": "La2MgPd4Sb3", "space_group": "P-4m2", "property": "relaxed structure and formation energy", "method": {"name": "r²SCAN", "program": "dft", "known_error": "On compounds other than oxides and halides in our tests, it missed measured formation enthalpies by 0.06 eV per atom and volumes by 1.6% on average. Its competing phases and elements may have used any of our builds. Put on one zero, their energies agreed within 0.13 meV per atom in nine of ten, but about one magnetic run in fifty ended in another state."}, "notes": ["A learned potential took the relaxation's first steps, and DFT finished it. No distortion of lower symmetry was looked for, except any that an order of spins or orbitals brings, so the crystal may be unstable against one.", "The values with spin–orbit coupling rest on a further run, with no atom moved. All the others leave it out.", "The hull is built from a list of measured and predicted phases of these elements, in the same method. Most of those were relaxed by a learned potential and then loosely by DFT, which in a few left the potential's cell as it was.", "In our tests the cohesive energies of 22 transition metals missed by 0.4 eV per atom on average, and a compound carries its elements' errors in proportion.", "The states at the Fermi level are averaged over about 0.1 eV.", "A label such as Pd1 counts that element's sites, in the structure's order.", "Our list of phases has no other structure of this formula, so none was compared."], "structure": {"cell": {"a": 4.52, "c": 10.939}, "sites": [["La", "2g", 0, 0.5, 0.2649], ["Mg", "1a", 0, 0, 0], ["Pd", "1c", 0.5, 0.5, 0.5], ["Pd", "1d", 0, 0, 0.5], ["Pd", "2g", 0, 0.5, 0.8707], ["Sb", "1b", 0.5, 0.5, 0], ["Sb", "2g", 0, 0.5, 0.6334]], "relaxed_in": "r²SCAN", "before_relaxation": {"source": "a calculated one from the Alexandria database", "space_group": "P-4m2", "cell": {"a": 4.523, "c": 11.066}, "sites": [["La", "2g", 0, 0.5, 0.2649], ["Mg", "1a", 0, 0, 0], ["Pd", "1c", 0.5, 0.5, 0.5], ["Pd", "1d", 0, 0, 0.5], ["Pd", "2g", 0, 0.5, 0.8696], ["Sb", "1b", 0.5, 0.5, 0], ["Sb", "2g", 0, 0.5, 0.6343]]}}, "values": {"formation_energy_eV_per_atom": -0.982, "energy_above_hull_meV_per_atom": 31, "cohesive_energy_eV_per_atom": 4.34, "band_gap_eV": 0.0, "states_at_fermi_level_per_eV_per_atom": 0.48, "unenhanced_sommerfeld_coefficient_mJ_per_K2_per_mol_of_atoms": 1.13, "density_g_per_cm3": 8.12, "volume_Å3_per_atom": 22.35, "magnetic_order": "none", "formation_energy_with_spin_orbit_eV_per_atom": -0.978, "band_gap_with_spin_orbit_eV": 0.0, "states_at_fermi_level_with_spin_orbit_per_eV_per_atom": 0.48, "dimensions_of_bonding": 3, "is_polar": false, "nearest_neighbours_Å": {"Pd–Sb": 2.6, "Mg–Pd": 2.67, "La–Sb": 3.38}, "neighbours": {"La": "6 Sb (4 at 3.38 and 2 at 3.68 Å), 8 Pd (4 at 3.42 and 4 at 3.52 Å) and 2 Mg at 3.68 Å [1 more Sb at 4.03 Å]", "Mg": "4 Pd at 2.67 Å, 4 Sb at 3.20 Å and 4 La at 3.68 Å [distorted cuboctahedron]", "Pd1 and Pd2": "4 Sb at 2.69 Å, 4 Pd at 3.20 Å and 4 La at 3.42 Å", "Pd3": "3 Sb (1 at 2.60 and 2 at 2.67 Å), 2 Mg at 2.67 Å and 4 La at 3.52 Å", "Sb1": "4 Pd at 2.67 Å, 4 Mg at 3.20 Å and 4 La at 3.68 Å [distorted cuboctahedron]", "Sb2": "5 Pd (1 at 2.60 and 4 at 2.69 Å) and 4 La at 3.38 Å [1 more La at 4.03 Å]"}, "lowest_mixture_of_other_formulas": [{"formula": "LaPdSb", "space_group": "P6_3/mmc", "share_of_atoms": 0.5, "formation_energy_eV_per_atom": -1.268, "structure_is_from": "the Materials Project"}, {"formula": "Mg2Pd5Sb", "space_group": "Pbam", "share_of_atoms": 0.178, "formation_energy_eV_per_atom": -0.639, "structure_is_from": "Alexandria"}, {"formula": "MgPdSb", "space_group": "F-43m", "share_of_atoms": 0.167, "formation_energy_eV_per_atom": -0.668, "structure_is_from": "the Materials Project"}, {"formula": "La3Pd6Sb5", "space_group": "Pmmn", "share_of_atoms": 0.156, "formation_energy_eV_per_atom": -0.994, "structure_is_by_analogy": true}], "energy_above_that_mixture_meV_per_atom": 31}, "notes_on_the_results": {"notes": ["The formation energy is relative to double hcp La, hcp Mg, fcc Pd (ferromagnetic in r²SCAN, unlike the real metal; the moments lower that metal by about 10 meV per Pd atom) and rhombohedral Sb.", "No lower state came from starting with parallel or opposed spins."]}, "run_times": {"relaxation_and_ground_state": ["The learned potential PET-MAD, first guess at the structure, which DFT may not use (10 atoms): 13 s on 4 vCPUs (Intel Xeon).", "r²SCAN single point, 9 runs: from 14 s (10 atoms, 144 k-points, light settings) to 91 s (20 atoms, 72 k-points, spin-polarised, light settings) on 4 vCPUs (AMD EPYC), summing to 5.3 min.", "r²SCAN single point, 2 runs (20 atoms, 72 k-points, spin-polarised, light settings): 22 to 29 s each on 16 vCPUs (AMD EPYC).", "r²SCAN relaxation (10 atoms, 196 k-points, 6 steps): 15 s on 16 vCPUs (AMD EPYC).", "r²SCAN single point with band energies (10 atoms, 196 k-points, bands at 121 k-points): 15 s on 16 vCPUs (AMD EPYC).", "r²SCAN single point with density of states (10 atoms, 147 k-points, 1,176-point k-mesh for the density of states): 14 s on 16 vCPUs (AMD EPYC).", "r²SCAN+SOC single point with density of states (10 atoms, 147 k-points, 1,176-point k-mesh for the density of states): 42 s on 16 vCPUs (AMD EPYC).", "Together these used 59 vCPU-minutes."]}}